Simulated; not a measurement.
{"formula": "TiSn2V3(PO4)6", "space_group": "P1", "property": "refractive index and optical absorption", "method": {"name": "r²SCAN+U by independent particles, moved to HSE06's gap, without excitons, local fields, phonons or spin–orbit coupling", "program": "dft", "known_error": "We have no test on magnets, and in our tests on 54 other crystals with direct gaps over 1.2 eV, it missed the refractive index measured below the gap by 3% on average."}, "notes": ["HSE06 can hold up moments and open a false gap in a compound that is really a metal, as many with one d electron or a mixed valence are.", "The onsets share the error of HSE06's gap. In our tests on seven magnetic oxides of Ti or V, HSE06's gap was 0.9 to 2.2 eV wider than the measured one.", "The remaining notes are on the crystal's structure and ground state.", "In our tests on oxides, the gap in r²SCAN with a U missed measured ones by 0.5 eV on average, and was about as often too wide as too narrow.", "r²SCAN+U can choose the wrong magnetic order, or give one to a crystal that really has none.", "With a U, an order of the d orbitals can distort a crystal far more than it really does."], "caution": "Some of these results are doubtful; see the notes after them.", "structure": {"cell": {"a": 8.348, "b": 8.365, "c": 9.163, "alpha": 62.86, "beta": 63.15, "gamma": 60.1}, "sites": [["Ti", "1a", 0, 0, 0], ["Sn", "1a", 0.3193, 0.3306, 0.0191], ["Sn", "1a", 0.8261, 0.8325, 0.5094], ["V", "1a", 0.1976, 0.1996, 0.4108], ["V", "1a", 0.5018, 0.5005, 0.4988], ["V", "1a", 0.7006, 0.7039, 0.903], ["P", "1a", 0.1046, 0.8174, 0.6929], ["P", "1a", 0.321, 0.6034, 0.1952], ["P", "1a", 0.3877, 0.11, 0.6897], ["P", "1a", 0.6026, 0.8877, 0.1908], ["P", "1a", 0.8166, 0.3907, 0.6905], ["P", "1a", 0.8809, 0.3215, 0.1951], ["O", "1a", 0.0009, 0.3804, 0.5429], ["O", "1a", 0.0646, 0.2794, 0.2341], ["O", "1a", 0.0765, 0.836, 0.8625], ["O", "1a", 0.0804, 0.0076, 0.549], ["O", "1a", 0.1494, 0.7872, 0.1527], ["O", "1a", 0.2224, 0.0769, 0.8509], ["O", "1a", 0.2777, 0.4265, 0.2284], ["O", "1a", 0.2998, 0.6618, 0.6446], ["O", "1a", 0.3419, 0.5899, 0.3592], ["O", "1a", 0.3775, 0.099, 0.5319], ["O", "1a", 0.3922, 0.3039, 0.6554], ["O", "1a", 0.4208, 0.0697, 0.2252], ["O", "1a", 0.5009, 0.5951, 0.0443], ["O", "1a", 0.5816, 0.9442, 0.7173], ["O", "1a", 0.5967, 0.7119, 0.3468], ["O", "1a", 0.6013, 0.8777, 0.0288], ["O", "1a", 0.6578, 0.4063, 0.6356], ["O", "1a", 0.7077, 0.3332, 0.355], ["O", "1a", 0.7495, 0.5839, 0.7246], ["O", "1a", 0.7827, 0.9233, 0.1512], ["O", "1a", 0.8375, 0.222, 0.8533], ["O", "1a", 0.8684, 0.5027, 0.0422], ["O", "1a", 0.9219, 0.1523, 0.1427], ["O", "1a", 0.9408, 0.758, 0.7182]], "relaxed_in": "r²SCAN+U (U = 1.4 eV on Ti and 1 eV on V)", "starting_structure": "a calculated one from the Materials Project"}, "values": {"refractive_index_at_long_wavelengths": 1.92, "electronic_permittivity": 3.67, "refractive_index_at_589_nm": 1.47, "refractive_index_at_589_nm_by_polarisation": {"nearly perpendicular to the ab plane": 1.17, "at 39° from a": 1.35, "at 10° from b": 1.88}, "birefringence_at_long_wavelengths": 0.112, "birefringence_at_589_nm": 0.71, "abbe_number": null, "onset_of_direct_absorption_at_1_per_μm_eV": 1.88, "onset_above_band_gap_eV": 0.02, "onset_of_direct_absorption_at_10_per_μm_eV": 1.92, "direct_absorption_at_589_nm_per_μm": 17, "efficiency_of_an_ideal_solar_cell_0.5_μm_thick_by_direct_absorption_percent": 14.1}, "ground_state": {"method": "r²SCAN+U", "program": "dft", "energy_above_hull_meV_per_atom": 30, "magnetic_order": "ferromagnetic"}, "notes_on_the_results": {"notes": ["Every transition is moved up by 1.27 eV, which makes the least direct gap 1.88 eV, as in HSE06. The band gap in HSE06 is 1.86 eV, and without phonons nothing is absorbed between the two.", "The transition across r²SCAN+U's least direct gap, at Γ, is weak: its Kane energy 2|p|²/m is 0.03 eV, as a mean over polarisations. No transition at that point up to 3.0 eV higher has a mean Kane energy of 1 eV. But absorption is strong just above that gap, so the transition across the least direct gap doesn't describe the edge.", "The polarisations' onsets lie close together: their spread, from where one reaches 1 per μm to where all do, is 0.02 eV.", "Up to 9 eV, the mean ε₂, smoothed by 0.1 eV, has peaks of 2.4 at 2.0 eV, 0.86 at 4.1 eV, 2.5 at 5.3 eV and 3.2 at 6.8 eV.", "Light of 589 nm lies above the direct gap, so the index there is the real part of a complex one, which we haven't tested and which can change fast with the wavelength. The mean index doesn't rise from 656 nm to 486, where it is 2.55 and 1.85, so it has no Abbe number.", "The mean indices, the absorption, its onsets and the efficiency are from n and k averaged over the three principal polarisations, whose permittivities are the eigenvalues of the complex tensor. The electronic permittivity is the mean of those eigenvalues in the static limit, and so needn't be the mean index squared. At 589 nm the three polarisations have indices of 1.18, 1.34 and 1.88, and coefficients 4πk/λ of 37, 6.7 and 7.4 per μm. Where the polarisations differ much, a real film or powder can be far from their mean, depending on its grains' size and orientation. Strong transitions at lower photon energies push at least one polarisation's ε₁ near or below zero there. Local fields and those transitions' lifetimes would move and weaken that resonance, so the values at this wavelength are only rough.", "Sunlight (AM1.5G) offers 18.1 mA/cm² above the band gap of 1.86 eV, of which a film 500 nm thick on a mirror, with no reflection at its front, absorbs 10.0. With only the radiative loss of a perfect absorber with that gap, a film's efficiency would be 14.1%. That is as uncertain as the absorption near the edge.", "The shift exceeds the gap that it corrects, so the strength of the absorption near the edge is uncertain. Where that absorption is strong, the index is uncertain too, even at long wavelengths. In a magnet one shift for all transitions is crude, and those within an ion's own shell, which colour many such crystals, are missing.", "The remaining notes are on the crystal's structure and ground state.", "The crystal's relaxation began in space group R3 with 36 atoms in the primitive cell, and didn't keep that symmetry."]}, "run_times": {"this_property": ["HSE06 single point with band energies (36 atoms, 3×3×3 k-mesh, bands at 9 k-points, spin-polarised): 2.6 min on 32 vCPUs (AMD EPYC).", "r²SCAN+U single point with independent-particle optics (36 atoms, 80 k-points, 40-point k-mesh for the optics, 252 bands, k·p interpolation between the k-points, spin-polarised): 2.4 min on 16 vCPUs (AMD EPYC).", "r²SCAN+U single point with independent-particle optics (36 atoms, 80 k-points, 1 k-point for the optics, 66 empty bands, spin-polarised): 6.5 min on 16 vCPUs (AMD EPYC).", "Together these used 3.7 vCPU-hours."]}}